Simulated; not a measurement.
{"formula": "Sr2SnBi2", "space_group": "P4/mbm", "property": "Mössbauer parameters", "of": {"nucleus": "119Sn"}, "method": {"name": "r²SCAN+rVV10", "program": "dft", "known_error": "In our tests its isomer shifts missed 27 measured ones by 0.12 mm/s on average, and its splittings were typically a quarter off, and too large for tin(II)."}, "notes": ["The parameters are for atoms at rest. Velocities are for the γ ray of 23.87 keV. The splitting has the sign of eQVzz, for the excited level's tabulated quadrupole moment Q of −132 mb (Stone, IAEA, INDC(NDS)-0833, 2021).", "The isomer shift is against CaSnO₃ or SnO₂, from the density at the nucleus by a straight line that is fitted to the measured shifts of 27 sites. How well it ranks similar crystals hasn't been tested.", "Spin–orbit coupling is left out, which can move the gradients at and beside Sn and Bi. In our tests it moved some heavy elements' by next to nothing, and Bi's in Bi₂Se₃ by over half."], "values": {"sites": {"Sn": {"isomer_shift_mm_per_s": 2.7, "quadrupole_splitting_mm_per_s": 1.51, "Vzz_1e21_V_per_m2": -18.2, "asymmetry": 0, "Vzz_axis": "along c"}}}, "structure": {"cell": {"a": 8.453, "c": 4.784}, "sites": [["Sr", "4g", 0.1731, 0.6731, 0], ["Sn", "2b", 0, 0, 0.5], ["Bi", "4h", 0.3685, 0.8685, 0.5]], "relaxed_in": "r²SCAN+rVV10", "starting_structure": "a calculated one from the Alexandria database"}, "ground_state": {"method": "r²SCAN+rVV10", "program": "dft", "energy_above_hull_meV_per_atom": 86, "magnetic_order": "none"}, "notes_on_the_results": {"notes": ["By Löwdin's projections, Sn's valence shell holds 1.64 s and 2.53 p electrons, of which the p orbital along the axis of Vzz holds 1.06 electrons, and the two across it 0.73 each on average. These counts move charge from anions to cations, so they compare only between sites with like neighbours, and to about 0.03 electron. In our tests such counts followed large changes of a gradient, but not always those of about 10%. In a few test crystals an s electron was worth about +3.6 mm/s of shift, and a p electron −0.4.", "The remaining notes are on the crystal's structure and ground state.", "Another structure of this formula, one from Alexandria in space group Immm, lies 47 meV per atom below the crystal."]}, "run_times": {"this_property": ["r²SCAN+rVV10 single point with electric field gradients, 2 runs (10 atoms): 18 s (1,152 k-points) and 23 s (576 k-points) on 16 vCPUs (Intel Xeon).", "r²SCAN+rVV10 single point (10 atoms, 252 k-points): 46 s on 4 vCPUs (Intel Xeon).", "Together these used 14 vCPU-minutes."]}}